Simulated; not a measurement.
{"formula": "In2GeS4", "space_group": "Pnma", "property": "point defect", "of": {"defect": "S on Ge's site"}, "method": {"name": "r²SCAN supercell at one k-point, searched from several starting structures in PBEsol, corrected for its size, and set against HSE06's band edges", "program": "VASP 6.6.1, with our DFT code for the band edges and the permittivity, and pydefect 0.10.1 for the correction"}, "notes": ["Charges from +2 to 0 were calculated, in a supercell of 84 atoms whose images lie 11.7 Å apart. There, at one mean-value k-point, away from Γ, VASP relaxed eleven defect structures with PBEsol, and then, with r²SCAN, the best at each charge that the defect held. A relaxation stops, often at its first step in the second functional, once it is predicted to gain under 4 meV more in the first or 8 meV in the second, and that gain is counted. One that runs out of steps may have up to 50 meV left. The size correction (after Kumagai and Oba) uses a static permittivity of 13 to 21 by axis."], "caution": "Some of these results are doubtful; see the notes after them.", "values": {"host_band_gap_eV": 1.29, "stable_charges": [2, 0], "further_charges_may_be_stable": true, "transition_levels": [{"charges": "+2/0", "above_valence_band_eV": 0.17, "below_conduction_band_eV": 1.12}], "formation_energy_with_fermi_level_at_valence_band_top_eV": {"+2": 1.64, "+1": 2.27, "0": 1.98}, "formation_energy_with_fermi_level_in_mid_gap_eV": 1.98, "growth_for_these_energies": {"favours_the_defect": "most", "chemical_potentials_from_elements_at_0_K_eV": {"S": -0.6, "Ge": 0.0}, "in_equilibrium_with": ["the phases into which the crystal would decompose, in its place", "elemental Ge", "solid GeS₂ from the Materials Project"]}}, "structure": {"cell": {"a": 12.707, "b": 3.891, "c": 12.839}, "sites": [["In", "4c", 0.0711, 0.25, 0.0955], ["In", "4c", 0.1247, 0.25, 0.6371], ["Ge", "4c", 0.3189, 0.25, 0.8662], ["S", "4c", 0.0889, 0.25, 0.4478], ["S", "4c", 0.265, 0.25, 0.1877], ["S", "4c", 0.3803, 0.25, 0.4741], ["S", "4c", 0.4673, 0.25, 0.7421]], "relaxed_in": "r²SCAN", "starting_structure": "a guess, made by putting other elements into another crystal's structure, and relaxing or resizing it with learned potentials"}, "ground_state": {"method": "r²SCAN", "program": "our DFT code", "energy_above_hull_meV_per_atom": 43, "magnetic_order": "none"}, "notes_on_the_results": {"notes": ["Aligned by the mean electrostatic potential, HSE06's valence-band top lies 0.27 eV below r²SCAN's, and its conduction-band bottom 0.13 eV above r²SCAN's, whose gap is 0.90 eV with the supercell's settings. Unless it is said below, a deep level stays put while those edges move, so its depth changes by that edge's shift.", "The level (+2/0) takes more than one electron at once (negative U), and there the charge +1 lies 0.46 eV higher.", "At a charge of +2, it has 2 S at 2.07 Å, where Ge had 3 S at 2.47 to 2.50 Å (of which 1 S is now 3.32 Å away), and lies 0.6 Å off the site, and one S atom has moved 0.8 Å away from the defect's site, and two S have formed a bond of 2.09 Å. At a charge of 0, it has 2 S at 2.09 Å, where Ge had 3 S at 2.47 to 2.50 Å (of which 1 S is now 3.41 Å away), and lies 0.9 Å off the site.", "These energies put the crystal 43 meV per atom above its competing phases of other formulas, so it is taken as level with them, which narrows the chemical potentials' range or fixes them.", "At a charge of +2 the defect can capture an electron from the conduction-band bottom, which frees 0.66 eV. Its luminescence isn't settled, since with the atoms held the charge of +1 didn't stay on the defect, so these numbers are only for information. The atoms then move, by 8.3 amu^½ Å in mass-weighted distance, and give 1.10 eV to phonons, which is more than that, so it gives off no light. Of that relaxation, 0.09 eV is the correction for the cell's size, mostly for the ions' polarisation beyond it. The motion and its forces are only those within the cell. By the forces that set off that motion, the phonons' mean energy is 7 meV, and so the Huang–Rhys factor is 154. The two states' parabolas cross 0.04 eV up, which is the classical barrier to capture without light. Any error in HSE06's gap passes into these energies. This capture is at the level (+2/+1), 0.63 eV above the valence-band top and 0.66 eV below the conduction-band bottom. That isn't among the levels above, since the state at a charge of +1 misses being stable by 0.46 eV where it comes nearest. In that state, with one unpaired electron and 38% of the atoms' spin on two S, it has 2 S at 2.06 Å, where Ge had 3 S at 2.47 to 2.50 Å (of which 1 S is now 3.07 Å away), and lies 0.7 Å off the site.", "No run was made at a negative charge, since the search stops where PBEsol shows no level of the defect's own for more electrons, so such a state isn't ruled out. That near the valence-band top, and at so high a charge, (+2/0) may not lie in the gap at all, given the error of the correction for the cell's size.", "The level (+2/0) lies inside r²SCAN's own valence band, and would leave the gap if it moved with that edge to HSE06's. Only the nearest neighbours are listed, so longer bonds may be left out.", "The remaining notes are on the crystal's structure and ground state.", "At its size, the gap in r²SCAN is typically 20 to 40% too narrow, by our tests, and can be under half the real one."], "on_the_method": {"known_error": "This sort of defect wasn't checked systematically, but donors' levels deeper than 0.1 eV were 0.4 eV from measured ones on average, and anion vacancies' 0.6 eV; formation energies were 0.5 eV off for Schottky and Frenkel pairs, nearly all in halides, and a like calculation of neutral oxygen vacancies was 0.8 eV off."}}, "run_times": {"this_property": ["Our DFT code, r²SCAN single point (28 atoms, 20 k-points): 21 s on 4 vCPUs (AMD EPYC).", "Our DFT code, HSE06 single point (28 atoms, 24 k-points): 3.4 min on 32 vCPUs (AMD EPYC).", "Our DFT code, r²SCAN single point with band energies (28 atoms, 32 k-points, bands at 4 k-points): 24 s on 4 vCPUs (AMD EPYC).", "Our DFT code, r²SCAN DFPT Γ-point phonons, permittivity and Born charges with their ground state (28 atoms, 40 k-points, 176-point k-mesh for the density and further k-points of its own for the field's response): 5.3 min on 16 vCPUs (AMD EPYC).", "pydefect, finite-size charge corrections, 12 runs: 2 to 5 s each on 4 vCPUs, summing to 39 s.", "Its runs, timed or not, include those on the perfect crystal, and any on an element, but not those behind its hull of competing phases."]}}